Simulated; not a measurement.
{"material": "amorphous SiO₂/largely crystalline HfO₂ with an oxide layer of 75% La and 25% Zr", "family": "dipole layers between amorphous silica and largely crystalline hafnia", "design": {"dopant": "La", "codopant": "Zr", "share": 25}, "added_cations_1e14_per_cm2": {"La": 5.44, "Zr": 1.81}, "method": "Learned potentials made this structure. NEP89 quenched the two films, and PET-MAD relaxed them, and then, with every mass set to 25 u, melted the middle of the stack at 5000 K, held it at 3200 K for 4.5 ps, cooled it to 1400 K in 9 ps and then to 100 K, and relaxed it. r²SCAN at 500 eV (PAW, Γ point, dipole correction) then relaxed it for up to 12 steps, towards 0.12 eV/Å. Atoms tagged 0 stayed where the potentials put them, and those tagged 2 moved as one body. The undoped stacks' and crystalline oxides' values were calculated beforehand in the DFT code, with the same PAW files. A threshold shift is the vacuum step of a blank, which is the same stack with a layer of HfO₂, less this stack's.", "check_against_measurements": "This method missed its check: for six elements, differences between mean shifts were 0.32 V off, where 0.25 was allowed and predicting no change gives 0.44. That supports a large change's direction, and not its size. The other quantities are unchecked. No measured shift was compared for Zr.", "limits": "There is no silicon channel, gate metal or fixed charge, and the layer was put at the interface by hand. The potentials have no explicit long-range electrostatics. PET-MAD's energies favour large dipoles more than r²SCAN's do, so it probably exaggerates differences between layers. The slab's free faces can set its gap. The melt's height is fixed by an assumed volume for each oxide, which the added thickness mostly repeats.", "note": "This is one small glass. Its step scatters from glass to glass by 0.6 to 1.2 V, depending on the layer, so only the mean of many is a prediction. A state's shares are as the DFT code divides it among the atoms, and another division would give other shares.", "zero_of_the_shifts": "The blank only adds HfO₂ to HfO₂, which should shift nothing, yet its vacuum step lies 0.26 ± 0.05 V from that of the stack with no layer, for an unknown cause. So the zero of these shifts is unsure by about that much, and those from the blank were mostly more negative than the measured ones.", "threshold_shift_of_all_cells_V": {"mean": -0.582, "standard_error": 0.071, "cells": 128, "mean_from_the_stack_with_no_layer": -0.317}, "r2SCAN": {"vacuum_step_hafnia_less_silica_eV": -1.417, "slab_gap_eV": 3.386, "highest_filled_state_shares": {"Si": 0.04, "O": 0.94, "Hf": 0.0, "Zr": 0.0, "La": 0.02}, "lowest_empty_state_shares": {"Si": 0.48, "O": 0.5, "Hf": 0.0, "Zr": 0.0, "La": 0.02}, "threshold_shift_V": 0.025, "largest_force_left_eV_per_angstrom": 0.076, "dopants": {"La": {"effective_coordination_number": 4.73, "oxygen_bond_angstrom": 2.386, "share_of_its_oxygens_on_Si": 0.68, "share_of_its_oxygens_on_Hf": 0.27}, "Zr": {"effective_coordination_number": 5.24, "oxygen_bond_angstrom": 2.111, "share_of_its_oxygens_on_Si": 0.33, "share_of_its_oxygens_on_Hf": 0.67}}, "Si_O_Si_bridges": 37, "oxygens_on_one_Si": 21, "O_O_bonds": 0}, "structure_from_the_learned_potentials": {"cell_angstrom": [10.5, 10.5, 29.0], "elements": "Si O O O O O O O O O Si Si O Si O O O O O Si O O Si Si Si O O Si O O O O O Si Si Si Si O O O Si O Si O O Si O Si O O O O O O O Si Si O O Si O Si Si O O Si O O O O O Si Hf Hf O Hf Hf O O O Hf O Hf O O O O O O O O O O O Hf Hf O O O O O O O O O O O Hf O O O Hf O Hf Hf O Hf O O Hf O Hf Hf O O Hf O O Hf O O Hf Hf O Hf O O O Hf O Hf O O Hf Zr La La O La La O O O O O La O O O O O O La O Zr", "tags": "010010000000111110100001100110100011110101010110101010110010011000011110111212122212222222211122112221121221121212111212122211122111212111121221111111111111111111111", "positions_angstrom": [[1.001, 0.464, 6.046], [1.037, 9.146, 9.638], [0.733, 9.462, 5.419], [10.414, 1.648, 5.705], [2.465, 1.304, 14.048], [9.079, 9.995, 8.383], [3.467, 5.588, 7.258], [7.79, 6.24, 5.058], [2.524, 7.428, 5.433], [0.857, 7.606, 7.371], [3.625, 1.691, 6.51], [9.263, 5.832, 5.641], [10.346, 2.095, 12.393], [6.461, 9.302, 13.413], [8.6, 10.24, 15.781], [6.959, 5.549, 16.182], [7.266, 6.608, 11.534], [1.061, 4.887, 7.608], [0.791, 7.608, 11.971], [0.24, 6.236, 8.001], [2.949, 3.075, 6.996], [9.174, 3.035, 7.738], [0.988, 7.881, 5.768], [6.995, 4.182, 15.307], [3.471, 2.953, 10.444], [4.939, 6.402, 5.11], [7.831, 2.153, 5.68], [0.759, 1.423, 11.269], [0.121, 6.26, 9.638], [4.55, 7.909, 7.19], [4.697, 2.014, 9.884], [6.599, 3.22, 7.738], [0.977, 0.293, 7.652], [2.572, 4.368, 7.871], [1.795, 10.429, 13.518], [0.137, 10.253, 8.94], [0.407, 6.17, 11.297], [7.468, 8.994, 10.226], [10.41, 6.859, 5.048], [4.38, 9.883, 9.966], [3.802, 6.824, 6.225], [8.343, 3.766, 14.515], [9.294, 2.764, 6.114], [7.903, 3.589, 10.207], [5.089, 1.95, 5.842], [6.511, 7.839, 10.87], [3.076, 4.094, 9.348], [7.906, 3.385, 8.715], [2.103, 2.155, 10.733], [3.947, 0.714, 7.743], [4.999, 1.723, 18.303], [9.305, 6.053, 7.265], [10.388, 1.003, 9.977], [6.349, 5.993, 7.22], [3.894, 3.784, 11.769], [5.433, 1.989, 16.735], [7.565, 9.588, 8.714], [6.233, 4.165, 5.283], [1.689, 5.181, 11.476], [6.339, 5.727, 5.613], [6.504, 0.295, 8.488], [4.903, 0.57, 9.057], [2.887, 4.858, 12.556], [2.498, 0.951, 5.598], [7.126, 8.416, 7.695], [6.422, 2.822, 6.151], [9.533, 4.225, 5.388], [2.342, 4.192, 13.927], [5.638, 7.266, 9.556], [5.684, 8.483, 12.16], [1.419, 0.032, 11.933], [5.906, 7.376, 7.925], [3.623, 10.395, 18.42], [8.594, 8.206, 19.663], [7.889, 7.614, 17.701], [8.815, 7.056, 23.523], [1.709, 7.86, 19.78], [1.812, 8.311, 21.939], [5.443, 9.364, 18.328], [1.815, 0.336, 22.133], [3.564, 9.723, 22.422], [5.314, 8.311, 21.941], [8.833, 0.587, 19.892], [0.068, 5.907, 23.946], [3.564, 3.1, 23.894], [8.815, 5.584, 22.137], [0.064, 8.346, 23.895], [5.313, 3.06, 21.937], [7.06, 3.099, 23.893], [7.064, 8.349, 23.898], [3.566, 0.66, 23.947], [7.046, 4.427, 20.271], [10.288, 9.659, 20.361], [8.836, 4.968, 18.214], [3.565, 4.471, 22.422], [0.064, 9.721, 22.425], [2.184, 3.688, 17.998], [4.121, 2.308, 15.831], [0.065, 3.098, 23.892], [7.064, 0.659, 23.952], [1.815, 3.061, 21.937], [7.472, 2.069, 19.573], [2.576, 1.238, 19.416], [3.565, 5.909, 23.95], [3.466, 6.786, 19.969], [8.814, 8.311, 21.941], [5.316, 0.335, 22.133], [10.438, 6.214, 17.347], [5.833, 0.483, 16.247], [5.313, 5.585, 22.134], [5.676, 0.196, 13.577], [7.064, 9.722, 22.427], [3.122, 10.24, 16.467], [1.816, 7.056, 23.521], [5.542, 3.035, 19.801], [10.186, 2.041, 19.374], [3.502, 5.338, 18.329], [8.814, 0.335, 22.138], [3.591, 3.972, 20.191], [5.315, 1.806, 23.521], [5.412, 4.317, 18.316], [8.814, 1.807, 23.522], [5.314, 7.056, 23.523], [7.063, 5.91, 23.947], [10.275, 7.181, 19.376], [5.133, 7.985, 19.791], [6.686, 2.931, 16.337], [0.065, 0.659, 23.948], [1.816, 1.808, 23.52], [8.744, 9.912, 18.3], [1.769, 6.45, 18.161], [1.706, 2.906, 19.749], [7.063, 4.472, 22.422], [1.873, 9.206, 18.405], [0.066, 4.472, 22.422], [7.296, 9.729, 20.388], [6.956, 7.022, 19.971], [3.05, 9.398, 13.639], [8.922, 3.67, 19.728], [1.817, 5.586, 22.131], [4.104, 0.412, 14.836], [3.56, 8.35, 23.892], [8.814, 3.06, 21.939], [6.874, 5.812, 18.219], [7.152, 9.37, 16.732], [9.395, 1.629, 14.429], [9.704, 7.918, 13.72], [5.074, 6.79, 18.011], [0.431, 10.064, 16.764], [7.662, 4.607, 12.291], [3.68, 6.234, 12.863], [0.451, 9.97, 14.295], [6.281, 8.502, 14.918], [9.681, 5.691, 12.237], [0.185, 4.361, 20.341], [2.794, 8.64, 11.012], [8.046, 9.33, 13.125], [3.632, 9.37, 20.28], [0.586, 1.921, 15.956], [3.468, 5.168, 16.306], [10.331, 7.719, 16.08], [5.953, 4.556, 14.109], [4.705, 6.41, 14.896], [0.499, 4.828, 16.108], [1.976, 3.534, 15.795]]}, "structure_after_r2SCAN": {"cell_angstrom": [10.5, 10.5, 29.0], "elements": "Si O O O O O O O O O Si Si O Si O O O O O Si O O Si Si Si O O Si O O O O O Si Si Si Si O O O Si O Si O O Si O Si O O O O O O O Si Si O O Si O Si Si O O Si O O O O O Si Hf Hf O Hf Hf O O O Hf O Hf O O O O O O O O O O O Hf Hf O O O O O O O O O O O Hf O O O Hf O Hf Hf O Hf O O Hf O Hf Hf O O Hf O O Hf O O Hf Hf O Hf O O O Hf O Hf O O Hf Zr La La O La La O O O O O La O O O O O O La O Zr", "tags": "010010000000111110100001100110100011110101010110101010110010011000011110111212122212222222211122112221121221121212111212122211122111212111121221111111111111111111111", "positions_angstrom": [[1.001, 0.464, 6.046], [1.026, 9.116, 9.614], [0.733, 9.462, 5.419], [10.414, 1.648, 5.705], [2.634, 1.438, 13.831], [9.079, 9.995, 8.383], [3.467, 5.588, 7.258], [7.79, 6.24, 5.058], [2.524, 7.428, 5.433], [0.857, 7.606, 7.371], [3.625, 1.691, 6.51], [9.263, 5.832, 5.641], [10.471, 2.161, 12.319], [6.515, 9.402, 13.304], [8.708, 10.462, 15.6], [7.092, 5.824, 16.022], [7.23, 6.586, 11.439], [1.061, 4.887, 7.608], [0.89, 7.6, 11.929], [0.24, 6.236, 8.001], [2.949, 3.075, 6.996], [9.174, 3.035, 7.738], [0.988, 7.881, 5.768], [7.077, 4.428, 15.208], [3.528, 2.968, 10.386], [4.939, 6.402, 5.11], [7.831, 2.153, 5.68], [0.838, 1.435, 11.192], [0.094, 6.277, 9.627], [4.55, 7.909, 7.19], [4.756, 2.041, 9.841], [6.599, 3.22, 7.738], [0.977, 0.293, 7.652], [2.572, 4.368, 7.871], [1.943, 10.535, 13.414], [0.138, 10.238, 8.931], [0.422, 6.185, 11.262], [7.457, 8.998, 10.22], [10.41, 6.859, 5.048], [4.434, 9.908, 9.971], [3.802, 6.824, 6.225], [8.426, 3.963, 14.441], [9.294, 2.764, 6.114], [7.935, 3.484, 10.218], [5.089, 1.95, 5.842], [6.491, 7.847, 10.842], [3.124, 4.136, 9.331], [7.906, 3.385, 8.715], [2.167, 2.151, 10.62], [3.947, 0.714, 7.743], [5.12, 1.967, 18.152], [9.305, 6.053, 7.265], [10.41, 1.003, 9.951], [6.349, 5.993, 7.22], [3.939, 3.816, 11.702], [5.531, 2.234, 16.58], [7.565, 9.588, 8.714], [6.233, 4.165, 5.283], [1.659, 5.138, 11.392], [6.339, 5.727, 5.613], [6.504, 0.295, 8.488], [4.927, 0.587, 9.04], [2.95, 4.957, 12.385], [2.498, 0.951, 5.598], [7.126, 8.416, 7.695], [6.422, 2.822, 6.151], [9.533, 4.225, 5.388], [2.528, 4.448, 13.854], [5.593, 7.292, 9.543], [5.696, 8.493, 12.151], [1.508, 0.047, 11.846], [5.906, 7.376, 7.925], [3.773, 10.643, 18.263], [8.747, 8.469, 19.478], [8.016, 7.888, 17.535], [8.982, 7.307, 23.349], [1.872, 8.075, 19.634], [1.978, 8.562, 21.764], [5.604, 9.63, 18.147], [1.981, 0.587, 21.959], [3.731, 9.974, 22.248], [5.48, 8.562, 21.766], [8.982, 0.847, 19.714], [0.234, 6.158, 23.772], [3.73, 3.351, 23.719], [8.981, 5.835, 21.963], [0.231, 8.597, 23.721], [5.479, 3.311, 21.763], [7.227, 3.35, 23.719], [7.23, 8.6, 23.724], [3.732, 0.911, 23.773], [7.21, 4.678, 20.108], [10.442, 9.924, 20.182], [8.982, 5.217, 18.05], [3.731, 4.722, 22.248], [0.231, 9.972, 22.251], [2.382, 3.93, 17.856], [4.223, 2.533, 15.671], [0.231, 3.349, 23.717], [7.23, 0.91, 23.778], [1.981, 3.312, 21.763], [7.613, 2.322, 19.424], [2.668, 1.469, 19.224], [3.732, 6.16, 23.775], [3.648, 7.054, 19.847], [8.98, 8.562, 21.766], [5.483, 0.586, 21.959], [10.605, 6.415, 17.237], [5.976, 0.76, 16.052], [5.48, 5.836, 21.96], [5.801, 0.346, 13.362], [7.23, 9.972, 22.253], [3.27, 10.479, 16.32], [1.982, 7.307, 23.346], [5.708, 3.287, 19.635], [10.334, 2.3, 19.201], [3.688, 5.605, 18.2], [8.98, 0.586, 21.964], [3.749, 4.222, 20.041], [5.481, 2.057, 23.346], [5.571, 4.574, 18.174], [8.981, 2.058, 23.348], [5.48, 7.307, 23.349], [7.229, 6.161, 23.773], [10.423, 7.436, 19.235], [5.313, 8.259, 19.628], [6.774, 3.21, 16.265], [0.231, 0.91, 23.773], [1.982, 2.059, 23.346], [8.886, 10.186, 18.126], [1.921, 6.651, 18.07], [1.859, 3.155, 19.586], [7.229, 4.723, 22.248], [2.08, 9.39, 18.25], [0.232, 4.723, 22.247], [7.447, 9.978, 20.219], [7.13, 7.276, 19.81], [3.186, 9.493, 13.59], [9.075, 3.92, 19.561], [1.984, 5.837, 21.956], [4.258, 0.594, 14.673], [3.727, 8.601, 23.718], [8.98, 3.312, 21.764], [7.02, 6.076, 18.05], [7.256, 9.612, 16.571], [9.586, 1.883, 14.393], [9.855, 8.051, 13.661], [5.234, 7.053, 17.896], [0.597, 10.255, 16.667], [7.712, 4.628, 12.207], [3.706, 6.39, 12.499], [0.605, 10.142, 14.235], [6.244, 8.731, 14.844], [9.699, 5.784, 12.226], [0.337, 4.617, 20.164], [2.87, 8.609, 10.936], [8.089, 9.287, 13.024], [3.824, 9.656, 20.122], [0.81, 2.153, 15.862], [3.64, 5.45, 16.183], [10.506, 7.934, 16.004], [6.02, 4.73, 14.008], [4.706, 6.627, 14.591], [0.668, 5.055, 15.989], [2.166, 3.767, 15.717]]}, "run_times": ["melt and quench of 2 cells with the learned potential PET-MAD, 64 runs (165 atoms): 2,070 to 5,464 s each on 4 vCPUs (AMD EPYC, Intel Xeon).", "r²SCAN relaxation, 128 runs (165 atoms): 116 to 907 s each on 16 vCPUs (AMD EPYC, Intel Xeon).", "HSE06 single point, 4 runs (165 atoms): 551 to 879 s each on 16 vCPUs (AMD EPYC, Intel Xeon)."]}